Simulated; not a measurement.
{"formula": "La5InS8", "space_group": "I-4", "property": "dielectric response", "method": {"name": "r²SCAN perturbation theory, at 0 K", "program": "dft", "known_error": "In our tests against measurements, in r²SCAN, electronic permittivities of main-group and closed-shell compounds were typically 4% too high (65 crystals), and static ones from 20 to 40 were 16% off (20, mostly measured at room temperature)."}, "notes": ["In our tests on crystals that have gaps under 1.5 eV and no Pb or Bi, the electronic permittivity was up to 40% off.", "The indices and the reflectance, at normal incidence, hold well below the gap and above the vibrations, and the polarisability is by Clausius and Mossotti's relation. A single permittivity is a mean over directions, and the single index and the reflectance follow from the mean electronic permittivity. The principal indices are listed lowest first, and the birefringence is their spread.", "Tensors have x along a and y in the plane of a and b, and a Born tensor is that of the atom at its site's listed position, with a row for each direction of the field. An element's sites are numbered in the structure's order.", "The listed frequencies are harmonic, at Γ and transverse, with each degenerate set given once. Stability away from Γ wasn't calculated.", "The static permittivity is for a cell that keeps its shape, so it leaves out any part from a piezoelectric strain."], "caution": "Some of these results are doubtful; see the notes after them.", "values": {"static_permittivity": 29.2, "electronic_permittivity": 8.24, "ionic_permittivity": 20.9, "refractive_index": 2.87, "principal_refractive_indices": [2.843, 2.885, 2.885], "birefringence": 0.042, "reflectance_below_the_gap": 0.234, "electronic_polarisability_Å3_per_formula_unit": 57.9, "static_permittivity_tensor": [[31.9, 0, 0], [0, 31.9, 0], [0, 0, 23.7]], "electronic_permittivity_tensor": [[8.33, 0, 0], [0, 8.33, 0], [0, 0, 8.08]], "born_charges_e": [{"site": "La1", "mean": 4.27, "tensor": [[4.27, -0.15, 0], [0.15, 4.27, 0], [0, 0, 4.27]]}, {"site": "La2", "mean": 4.27, "tensor": [[4.15, 0.19, -0.05], [0.13, 4.21, 0.09], [-0.01, 0.09, 4.46]]}, {"site": "In", "mean": 2.4, "tensor": [[2.54, 0.08, 0], [-0.08, 2.54, 0], [0, 0, 2.12]]}, {"site": "S1", "mean": -2.94, "tensor": [[-2.96, -0.14, -0.17], [-0.12, -2.9, -0.13], [-0.22, -0.21, -2.96]]}, {"site": "S2", "mean": -3.0, "tensor": [[-2.91, 0.26, 0.2], [0.26, -3.0, -0.29], [0.08, -0.12, -3.09]]}], "infrared_active_frequencies_cm-1": [57, 62, 81, 82, 95, 110, 122, 129, 137, 153, 169, 173, 182, 196, 204, 224, 224, 233, 271, 278], "permittivity_that_each_adds": [0.49, 2.72, 0.08, 0.52, 0.1, 4.43, 1.43, 0.6, 0.99, 0.09, 2.0, 3.53, 3.64, 0.1, 0.08, 0.0, 0.1, 0.03, 0.01, 0.01], "other_optical_frequencies_cm-1": [69, 93, 129, 169, 172, 205, 240, 247, 275], "highest_polar_longitudinal_frequency_cm-1": 296}, "structure": {"cell": {"a": 8.864, "c": 8.732}, "sites": [["La", "2a", 0, 0, 0], ["La", "8g", 0.1342, 0.248, 0.6198], ["In", "2c", 0, 0.5, 0.25], ["S", "8g", 0.0745, 0.3166, 0.9371], ["S", "8g", 0.0768, 0.1645, 0.3015]], "relaxed_in": "r²SCAN", "starting_structure": "a calculated one from the Alexandria database"}, "ground_state": {"method": "r²SCAN", "program": "dft", "energy_above_hull_meV_per_atom": 38, "magnetic_order": "none"}, "notes_on_the_results": {"notes": ["The k-mesh may be coarse for the vibrations. It wasn't refined further, since a small error in their forces would change the static permittivity by under 4%.", "The least direct gap is only 1.44 eV in r²SCAN, whose gaps are usually too narrow, so the electronic permittivity and the figures that grow with it may be too large. In our tests r²SCAN's ε∞ was 7% above measurement in GaAs, but 29% in Cu₂O, whose band edge has d states.", "Of the 20.9 that the ions add to the mean permittivity, 4.43 comes from the vibration at 110 cm⁻¹ (kinetic energy 60% S and 39% La), 3.64 from that at 182 cm⁻¹ (68% S and 32% La) and 3.53 from that at 173 cm⁻¹ (70% S and 30% La). The lowest vibration that adds 0.1 or more is at 57 cm⁻¹ (71% In and 25% La), and adds 0.49. The polar vibrations' mean frequency, weighted by what each adds and taken over inverse squares, is 107 cm⁻¹.", "The lowest optical vibration's kinetic energy is 71% In and 25% La, and the highest one's 100% S.", "The remaining notes are on the crystal's structure and ground state.", "At its size, the gap in r²SCAN is typically 20 to 40% too narrow, by our tests, and can be under half the real one."]}, "run_times": {"this_property": ["r²SCAN DFPT Γ-point phonons, permittivity and Born charges with their ground state (14 atoms, 4×4×4 k-mesh, further k-points of its own for the field's response): 50 s on 16 vCPUs (AMD EPYC)."]}}